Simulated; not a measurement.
{"formula": "Hf11Co4Al9", "space_group": "Cmmm", "property": "altermagnetism and spin splitting", "method": {"name": "r²SCAN", "program": "The DFT code and BoltzTraP2 26.3.1", "known_error": "Its classing of a given order agreed with a second analysis for all 137 antiferromagnets in our tests, and r²SCAN overstated the largest splitting by 40% in the one metal that we set against photoemission (Yang et al., arXiv:2405.12575)."}, "notes": ["The remaining notes are on the crystal's structure and ground state.", "r²SCAN puts the magnetic metals Cr, Fe and Co too low in energy beside many of their compounds, so one that has been made can seem unstable, most of all where that element is among its competing phases.", "r²SCAN can give a metal moments that are too large, or that the real one lacks, and can choose the wrong order."], "caution": "Some of these results are doubtful; see the notes after them.", "structure": {"cell": {"a": 13.184, "b": 19.953, "c": 3.177}, "sites": [["Hf", "2a", 0, 0, 0], ["Hf", "4g", 0.314, 0, 0], ["Hf", "4i", 0, 0.1577, 0], ["Hf", "4i", 0, 0.3772, 0], ["Hf", "8p", 0.2366, 0.1738, 0], ["Co", "8q", 0.1561, 0.3975, 0.5], ["Al", "2c", 0.5, 0, 0.5], ["Al", "8q", 0.1028, 0.2657, 0.5], ["Al", "8q", 0.1477, 0.0703, 0.5]], "relaxed_in": "r²SCAN", "starting_structure": "a calculated one from the Alexandria database"}, "values": {"is_altermagnet": true, "largest_spin_moment_within_a_sphere_μB": 0.86, "wave_type": "d", "mean_splitting_in_the_top_1_eV_of_filled_states_eV": 0.027, "mean_splitting_in_the_bottom_1_eV_of_empty_states_eV": 0.033, "largest_splitting_in_those_filled_states_eV": 0.23, "largest_spin_polarisation_of_a_current_percent": null, "is_clearly_below_other_sorts_of_order": false, "best_other_order_less_best_altermagnet_meV_per_magnetic_atom": 2.4}, "ground_state": {"method": "r²SCAN", "program": "dft", "energy_above_hull_meV_per_atom": 29, "magnetic_order": "antiferromagnetic"}, "notes_on_the_results": {"notes": ["Those differ slightly, which adds to the error of any difference between the runs, and can by itself fail a check.", "In the calculated order, spins are parallel out to 3.18 Å, and opposed in all of the Co–Co pairs at 4.09 Å and in all at 4.12 Å. The real crystal's pattern can be another.", "It is an altermagnet, of d-wave type. No translation or inversion takes one spin's atoms to the other's, but a twofold rotation does. So the two spins' bands are split, with a sign that changes across two surfaces through Γ. Of the orders that were searched, the best that isn't an altermagnet lies 4.2 meV per Co higher. That compares the best order of each sort on the structure and k-points of the search's rougher runs, and so leaves out what each gains by relaxing. The two oppose about the same shares of the near pairs of spins, so a list of orders by those shares may show them as one. An order that alternates from cell to cell is no altermagnet. For each of the 5 distinct ways to double the cell, the one that is most like this order was also run, with no atom moved from this order's own relaxed structure. The lowest of those, which alternates across the (110) planes, lies within 4 meV per Co of it, which is too close to rank. The energy that is given for the best other order counts the lowest of the doubled cells too.", "The splittings leave out spin–orbit coupling, and are between each band and the same band of the other spin at its k-point. A mean splitting is over a mesh of 251 k-points that is skewed to keep off the planes where symmetry allows no splitting. The largest splitting found in the top 1 eV of the filled states is 0.23 eV, between −0.33 and −0.10 eV from the Fermi level, at the zone-boundary point k = (0.5, 0.5, 0.5). Bands are paired in order of energy, which understates a splitting where they cross. By BoltzTraP2, at 300 K and with one relaxation time for both spins, a current is polarised by 4% at most, which is less than the k-mesh resolves. Here k is in the reciprocal axes of the conventional cell."]}, "run_times": {"this_property": ["r²SCAN single point with band energies (24 atoms, 216 k-points, bands at 125 k-points, spin-polarised): 3.2 min on 16 vCPUs (Intel Xeon).", "BoltzTraP2, band interpolation and Boltzmann transport for one spin (24 atoms, 14 bands, 154 irreducible k-points): 3 s on 16 vCPUs (AMD EPYC).", "r²SCAN single point, 5 runs (spin-polarised): from 2.0 min (24 atoms, 144 k-points) to 6.9 min (48 atoms, 72 k-points) on 16 vCPUs (Intel Xeon), summing to 18 min.", "r²SCAN single point, 4 runs (48 atoms, 72 k-points, spin-polarised): 5.8 to 7.7 min each on 16 vCPUs (Intel Xeon), summing to 27 min.", "Together these used 13 vCPU-hours."]}}